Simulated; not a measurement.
{"material": "amorphous Si₀.₉Mg₀.₁O₁.₉ on monolayer WS₂", "family": "amorphous insulators on monolayer channels", "design": {"channel": "WS2", "host": "Si", "guest": "Mg", "share": 0.1, "nitrogen": 0}, "what": "one periodic stack of amorphous Si₀.₉Mg₀.₁O₁.₉ and monolayer WS₂, with two interfaces", "formula": "Mg4W12H8O88S24Si40", "method": "A stack is periodic, with one perfect trigonal prismatic sheet of 12 formula units between the two faces of a film of the insulator. The film was melted and quenched alone by the learned potential PET-MAD, with every mass set to 25 u, and four hydrogens on each face, which extra anions balance (two H₂O in an oxide). Restraints kept it within 21 Å, the anions apart, and each hydrogen on an anion near its face. That potential, with D3's dispersion, laid the sheet on the film and set the stack's height. Then r²SCAN+rVV10 relaxed its atoms for up to about eight steps at Γ, and r²SCAN at one other k-point lined up the sheet and the film's middle by the potentials at their atoms. The insulator's edges are medians over 6 cells of the glass alone, which PET-MAD quenched and r²SCAN relaxed. They are from PBE0 with 1/ε∞ of exact exchange, in one snapshot of PET-MAD's zero-point and 300 K vibrations. The sheet is cut from the 2H crystal, as r²SCAN+rVV10 relaxes that. Its edges are the free sheet's in HSE06, each moved as spin–orbit coupling moves r²SCAN's. The code is our DFT code, but for the crystal, the spin–orbit shifts and the glass's ε∞, which are VASP's.", "check_against_measurements": {"summary": "This method failed its check, against 20 barriers for holes by photoemission on MoS₂ and WS₂ of one or more layers. A change of insulator was 1.31 eV off (root mean square), where 0.5 was allowed and predicting no change gives 1.28. The values were 1.0 eV off, and the worst, one each of TiO₂ and ZnO, 2.5 eV. Three changes of channel on silica were 0.95 eV off, against 0.57. Six conduction edges by internal photoemission were from 0.4 eV too low to 1.4 eV too high. These figures are from before hydrogen was tethered to the anions in the melt. The channel's gap, which the barrier for electrons subtracts, is unchecked, as are the density, the permittivity and the bonds.", "properties": {}}, "caveats": ["The barriers rest on the dipoles of the film's faces, which the potential and the assumed amount of hydrogen set, and the standard errors leave that out. The potential feels no long-range field, and nothing keeps a film unpolarised. So a stack's barriers are for the film's middle, between faces whose own can differ by 2 eV. An insulator that is grown on a sheet may meet it quite differently, and its screening of the sheet's gap isn't included.", "A stack has a gap if r²SCAN gives it over 0.3 eV at its one k-point. The others are averaged in, and the mean is unsound if they are the majority.", "By our own rule, a cell is partly crystallised if its cations' strongest Bragg peak is over half a perfect crystal's. Glassy ones have 0.15 to 0.4 of it, and some lie between.", "The hybrid's gaps of these glasses can miss those of real films by about 2 eV either way. Silica's is 9.9 eV against a measured 8.9 (Afanas'ev and Stesmans, 2000).", "The quick quench leaves defects in some films, such as molecules of water, or silicon with under four anions."], "against_photoemission": "This very pair wasn't compared. In the check's SiO₂ on monolayer WS₂, the barrier for holes is 0.97 eV above one group's measured value. In the check's SiO₂ on multilayer WS₂, the insulator's conduction edge over the channel's valence edge is 0.59 eV above one group's measured value, and the barrier for holes is 0.85 eV above one group's measured value. This design may miss by another amount.", "this_stack": {"electron_barrier_ev": 1.663, "hole_barrier_ev": 5.118, "r2scan_gap_at_one_k_point_ev": 2.476}, "mean_of_all_stacks": {"electron_barrier_ev": 2.472, "hole_barrier_ev": 4.305, "percent_with_a_gap": 100.0}, "partly_crystallised": false, "strongest_bragg_peak_of_the_cations": 0.179, "closest_pair_across_without_hydrogen": {"atoms": "S–O", "angstrom": 3.1}, "hydrogens_on_no_anion": 0, "oxygens_with_two_or_more_hydrogens": 0, "silicons_with_under_four_anions": 0, "quench_ps": 13.8, "structure_from_learned_potential": {"lattice_angstrom": [[10.97, 0.0, 0.0], [-5.485, 9.5, 0.0], [0.0, 0.0, 27.524]], "sites_fractional": [["W", 0.1674, 0.6794, 0.0663], ["S", 0.8323, 0.345, 0.0101], ["S", 0.8334, 0.3473, 0.1235], ["W", 0.3332, 0.0129, 0.0668], ["S", 0.0002, 0.679, 0.0093], ["S", 0.0008, 0.6818, 0.1213], ["W", 0.1655, 0.1785, 0.0661], ["S", 0.8318, 0.8458, 0.0101], ["S", 0.8353, 0.8466, 0.1235], ["W", 0.3327, 0.5123, 0.067], ["S", 0.999, 0.1789, 0.0097], ["S", 0.0012, 0.1796, 0.1237], ["W", 0.5003, 0.8467, 0.068], ["S", 0.1671, 0.5121, 0.0099], ["S", 0.1659, 0.5127, 0.1234], ["W", 0.4995, 0.3459, 0.0669], ["S", 0.1679, 0.0135, 0.0092], ["S", 0.1658, 0.0132, 0.1231], ["W", 0.6668, 0.6794, 0.0674], ["S", 0.3339, 0.347, 0.0098], ["S", 0.3304, 0.3435, 0.1226], ["W", 0.8333, 0.0131, 0.0671], ["S", 0.5005, 0.681, 0.0116], ["S", 0.4996, 0.6779, 0.1244], ["W", 0.6666, 0.1791, 0.0674], ["S", 0.3349, 0.8462, 0.0104], ["S", 0.3317, 0.8459, 0.1239], ["W", 0.833, 0.5123, 0.0663], ["S", 0.5008, 0.1799, 0.0104], ["S", 0.4995, 0.1801, 0.1238], ["W", 0.0006, 0.8476, 0.0656], ["S", 0.6659, 0.5131, 0.0103], ["S", 0.6671, 0.5121, 0.1235], ["W", 0.9995, 0.3454, 0.0668], ["S", 0.666, 0.0124, 0.0107], ["S", 0.6677, 0.014, 0.1244], ["O", 0.8736, 0.542, 0.3825], ["Si", 0.9759, 0.3499, 0.6705], ["O", 0.3888, 0.6064, 0.5629], ["O", 0.5254, 0.3168, 0.7179], ["Si", 0.5481, 0.287, 0.7734], ["Si", 0.4597, 0.2335, 0.6679], ["Si", 0.8858, 0.5281, 0.2692], ["O", 0.8763, 0.7887, 0.5846], ["O", 0.9614, 0.596, 0.2178], ["Si", 0.9971, 0.339, 0.3196], ["O", 0.6222, 0.3924, 0.5199], ["Si", 0.185, 0.9821, 0.5288], ["Si", 0.492, 0.8798, 0.3931], ["O", 0.8307, 0.3368, 0.6844], ["O", 0.2743, 0.099, 0.5715], ["O", 0.695, 0.6457, 0.3526], ["O", 0.4562, 0.8029, 0.75], ["Si", 0.9687, 0.479, 0.4051], ["O", 0.3519, 0.4932, 0.8233], ["Si", 0.5749, 0.8885, 0.7042], ["Si", 0.719, 0.134, 0.7726], ["O", 0.6688, 0.8493, 0.593], ["O", 0.6682, 0.0508, 0.7209], ["O", 0.1992, 0.9621, 0.7461], ["O", 0.811, 0.6291, 0.4709], ["O", 0.1663, 0.0388, 0.4071], ["Si", 0.927, 0.0186, 0.494], ["O", 0.5524, 0.5255, 0.4505], ["O", 0.1274, 0.4662, 0.7707], ["O", 0.3194, 0.243, 0.6532], ["O", 0.1074, 0.5132, 0.6704], ["O", 0.4347, 0.9293, 0.3452], ["O", 0.148, 0.3775, 0.5574], ["O", 0.0657, 0.0092, 0.5084], ["O", 0.7233, 0.877, 0.3091], ["O", 0.4596, 0.6098, 0.3138], ["Si", 0.8824, 0.0184, 0.2983], ["O", 0.5934, 0.4317, 0.8023], ["Si", 0.6106, 0.2505, 0.2669], ["O", 0.4505, 0.8671, 0.5577], ["O", 0.3654, 0.8213, 0.4328], ["Si", 0.9767, 0.7207, 0.5814], ["O", 0.4727, 0.591, 0.9102], ["O", 0.6204, 0.6712, 0.8253], ["O", 0.1404, 0.5872, 0.4084], ["O", 0.1683, 0.4107, 0.3173], ["Si", 0.2123, 0.7036, 0.4514], ["Si", 0.742, 0.7877, 0.5589], ["O", 0.0701, 0.1382, 0.605], ["O", 0.7191, 0.4191, 0.264], ["O", 0.6684, 0.2471, 0.7793], ["Si", 0.3132, 0.1134, 0.4334], ["O", 0.5681, 0.2969, 0.6234], ["O", 0.355, 0.3328, 0.3033], ["Si", 0.2134, 0.341, 0.8426], ["Si", 0.4708, 0.8742, 0.8056], ["O", 0.9486, 0.3439, 0.3758], ["O", 0.4541, 0.4262, 0.2162], ["Mg", 0.3237, 0.5739, 0.7564], ["Si", 0.3305, 0.4492, 0.3288], ["O", 0.9604, 0.4423, 0.2889], ["O", 0.084, 0.7369, 0.4646], ["Mg", 0.7274, 0.2601, 0.6252], ["Si", 0.4747, 0.6277, 0.8541], ["O", 0.2007, 0.1797, 0.2257], ["O", 0.745, 0.6483, 0.7401], ["Si", 0.5761, 0.9285, 0.5983], ["O", 0.7875, 0.8758, 0.5088], ["Mg", 0.4334, 0.241, 0.5267], ["O", 0.388, 0.3722, 0.5581], ["O", 0.4029, 0.1684, 0.7973], ["O", 0.6226, 0.5881, 0.6471], ["Si", 0.6188, 0.577, 0.7798], ["O", 0.2771, 0.271, 0.8785], ["Si", 0.3083, 0.4507, 0.5396], ["Si", 0.6409, 0.6567, 0.6975], ["O", 0.8834, 0.2073, 0.7843], ["O", 0.1672, 0.9892, 0.8402], ["Si", 0.6558, 0.5362, 0.494], ["O", 0.612, 0.046, 0.4045], ["Si", 0.8521, 0.6641, 0.3566], ["O", 0.8964, 0.1774, 0.2999], ["O", 0.4008, 0.0657, 0.6794], ["O", 0.986, 0.0359, 0.3433], ["Si", 0.3513, 0.2778, 0.2466], ["O", 0.1138, 0.3799, 0.8748], ["O", 0.9264, 0.5883, 0.5447], ["Si", 0.3231, 0.7078, 0.5556], ["Si", 0.5301, 0.0942, 0.3646], ["O", 0.9311, 0.0245, 0.4355], ["O", 0.5009, 0.8735, 0.6527], ["O", 0.9404, 0.9996, 0.2475], ["O", 0.3398, 0.433, 0.3875], ["O", 0.922, 0.4586, 0.4626], ["O", 0.9426, 0.8081, 0.3868], ["Mg", 0.5702, 0.4662, 0.5929], ["Si", 0.6118, 0.7292, 0.3376], ["O", 0.3543, 0.2656, 0.4571], ["O", 0.6429, 0.6246, 0.5413], ["O", 0.9076, 0.6617, 0.3021], ["O", 0.239, 0.662, 0.5049], ["O", 0.5576, 0.7793, 0.3855], ["O", 0.5001, 0.5686, 0.738], ["O", 0.2174, 0.7886, 0.6861], ["Si", 0.2383, 0.9445, 0.6908], ["Si", 0.3866, 0.4251, 0.441], ["Si", 0.9378, 0.6022, 0.4858], ["Si", 0.2782, 0.0069, 0.7979], ["O", 0.4557, 0.2094, 0.2497], ["Si", 0.002, 0.9741, 0.3934], ["Si", 0.1974, 0.1172, 0.6215], ["O", 0.3006, 0.4586, 0.4806], ["O", 0.2179, 0.6826, 0.5993], ["O", 0.6268, 0.0066, 0.8118], ["O", 0.6614, 0.091, 0.5933], ["Si", 0.0437, 0.2997, 0.7629], ["O", 0.6637, 0.1642, 0.2333], ["O", 0.9406, 0.2816, 0.6142], ["O", 0.4371, 0.1405, 0.3976], ["O", 0.4406, 0.7536, 0.8451], ["Si", 0.133, 0.6594, 0.6483], ["O", 0.6136, 0.2099, 0.3245], ["O", 0.1407, 0.9727, 0.6528], ["O", 0.9328, 0.1451, 0.5268], ["O", 0.3097, 0.0357, 0.4868], ["O", 0.0324, 0.2654, 0.7046], ["O", 0.1258, 0.8378, 0.5573], ["O", 0.3471, 0.9104, 0.8111], ["O", 0.1364, 0.2448, 0.7946], ["O", 0.9912, 0.6639, 0.6338], ["O", 0.6718, 0.8174, 0.7005], ["Si", 0.018, 0.2321, 0.5749], ["H", 0.9733, 0.6876, 0.2115], ["H", 0.417, 0.4886, 0.213], ["H", 0.7455, 0.1625, 0.2454], ["H", 0.0441, 0.0716, 0.2393], ["H", 0.0809, 0.9813, 0.8283], ["H", 0.0794, 0.4335, 0.8578], ["H", 0.4375, 0.4946, 0.9202], ["H", 0.2529, 0.1744, 0.8724]]}, "structure_after_r2scan": {"lattice_angstrom": [[10.97, 0.0, 0.0], [-5.485, 9.5, 0.0], [0.0, 0.0, 27.524]], "sites_fractional": [["W", 0.1404, 0.7509, 0.0622], ["S", 0.8069, 0.4175, 0.0052], ["S", 0.8061, 0.4158, 0.1193], ["W", 0.3063, 0.0843, 0.062], ["S", 0.9732, 0.7504, 0.0054], ["S", 0.9739, 0.752, 0.119], ["W", 0.1388, 0.2494, 0.0617], ["S", 0.8063, 0.9171, 0.0051], ["S", 0.8069, 0.9177, 0.1192], ["W", 0.3069, 0.5854, 0.0619], ["S", 0.9725, 0.2503, 0.0049], ["S", 0.9732, 0.2502, 0.1191], ["W", 0.4734, 0.918, 0.0624], ["S", 0.1397, 0.5843, 0.005], ["S", 0.1404, 0.5839, 0.1191], ["W", 0.4746, 0.4176, 0.0621], ["S", 0.1397, 0.0835, 0.0047], ["S", 0.1398, 0.0844, 0.1192], ["W", 0.6403, 0.7507, 0.0623], ["S", 0.3072, 0.4177, 0.0053], ["S", 0.3057, 0.4173, 0.1181], ["W", 0.8064, 0.0839, 0.062], ["S", 0.4743, 0.7529, 0.0055], ["S", 0.4734, 0.7509, 0.1193], ["W", 0.6399, 0.2503, 0.062], ["S", 0.3067, 0.9175, 0.0052], ["S", 0.3066, 0.9181, 0.1194], ["W", 0.8068, 0.5836, 0.0626], ["S", 0.4734, 0.2508, 0.005], ["S", 0.4735, 0.2504, 0.1191], ["W", 0.9736, 0.9181, 0.062], ["S", 0.6419, 0.5844, 0.0056], ["S", 0.6401, 0.5839, 0.1196], ["W", 0.9734, 0.4172, 0.0621], ["S", 0.6397, 0.0837, 0.005], ["S", 0.6402, 0.0841, 0.1191], ["O", 0.8846, 0.5328, 0.3823], ["Si", 0.9817, 0.3308, 0.6724], ["O", 0.3995, 0.5889, 0.561], ["O", 0.5306, 0.2977, 0.7195], ["Si", 0.5494, 0.2634, 0.7751], ["Si", 0.4656, 0.2137, 0.6696], ["Si", 0.8995, 0.5212, 0.2674], ["O", 0.8892, 0.7733, 0.586], ["O", 0.967, 0.5861, 0.2151], ["Si", 0.0088, 0.3291, 0.317], ["O", 0.6322, 0.3764, 0.5203], ["Si", 0.1945, 0.9653, 0.5288], ["Si", 0.5046, 0.8666, 0.394], ["O", 0.8373, 0.3211, 0.6853], ["O", 0.2825, 0.0816, 0.5719], ["O", 0.7062, 0.6339, 0.3526], ["O", 0.4627, 0.7859, 0.7476], ["Si", 0.978, 0.4665, 0.4034], ["O", 0.3577, 0.4609, 0.8282], ["Si", 0.5847, 0.8703, 0.7039], ["Si", 0.7239, 0.1113, 0.774], ["O", 0.6794, 0.8315, 0.5948], ["O", 0.68, 0.0321, 0.7212], ["O", 0.1994, 0.9361, 0.7466], ["O", 0.8169, 0.6134, 0.4711], ["O", 0.1727, 0.0296, 0.4086], ["Si", 0.9354, 0.0019, 0.4953], ["O", 0.5549, 0.516, 0.455], ["O", 0.1331, 0.4491, 0.7728], ["O", 0.3253, 0.2225, 0.6544], ["O", 0.1145, 0.4928, 0.6703], ["O", 0.4531, 0.9161, 0.3449], ["O", 0.1586, 0.3599, 0.5628], ["O", 0.0733, 0.9909, 0.5096], ["O", 0.7304, 0.867, 0.3111], ["O", 0.469, 0.5979, 0.3157], ["Si", 0.8902, 0.0066, 0.2986], ["O", 0.5972, 0.4071, 0.8048], ["Si", 0.6263, 0.2418, 0.2697], ["O", 0.4616, 0.8493, 0.5574], ["O", 0.3741, 0.8081, 0.4326], ["Si", 0.9882, 0.7036, 0.581], ["O", 0.482, 0.5921, 0.914], ["O", 0.6252, 0.6459, 0.8304], ["O", 0.1496, 0.5744, 0.4076], ["O", 0.1797, 0.3965, 0.3166], ["Si", 0.2211, 0.6896, 0.4507], ["Si", 0.7536, 0.771, 0.5608], ["O", 0.0754, 0.1156, 0.6066], ["O", 0.7318, 0.4108, 0.2665], ["O", 0.6663, 0.2187, 0.7802], ["Si", 0.3221, 0.0989, 0.4327], ["O", 0.5737, 0.2758, 0.6249], ["O", 0.3708, 0.3179, 0.3092], ["Si", 0.2161, 0.3094, 0.8463], ["Si", 0.4749, 0.8512, 0.8037], ["O", 0.9583, 0.333, 0.3734], ["O", 0.431, 0.3975, 0.2198], ["Mg", 0.3314, 0.5562, 0.7635], ["Si", 0.3416, 0.4367, 0.3297], ["O", 0.9768, 0.4364, 0.2866], ["O", 0.0923, 0.7224, 0.4644], ["Mg", 0.7345, 0.2415, 0.6264], ["Si", 0.476, 0.6026, 0.8571], ["O", 0.202, 0.1432, 0.2379], ["O", 0.7499, 0.6274, 0.7443], ["Si", 0.5863, 0.911, 0.5984], ["O", 0.7967, 0.8589, 0.5108], ["Mg", 0.4441, 0.224, 0.5263], ["O", 0.3978, 0.3537, 0.5589], ["O", 0.4011, 0.1455, 0.7973], ["O", 0.6267, 0.5637, 0.6512], ["Si", 0.6239, 0.5546, 0.7841], ["O", 0.271, 0.2289, 0.8803], ["Si", 0.3147, 0.4294, 0.5409], ["Si", 0.646, 0.6346, 0.7015], ["O", 0.8878, 0.1906, 0.7864], ["O", 0.1741, 0.9642, 0.8421], ["Si", 0.6633, 0.5209, 0.4956], ["O", 0.6209, 0.0328, 0.4071], ["Si", 0.8642, 0.6545, 0.3553], ["O", 0.9068, 0.1677, 0.2976], ["O", 0.4074, 0.0463, 0.6819], ["O", 0.9914, 0.0306, 0.3455], ["Si", 0.3551, 0.2533, 0.253], ["O", 0.1215, 0.3526, 0.8795], ["O", 0.9356, 0.5727, 0.5436], ["Si", 0.3335, 0.6903, 0.5546], ["Si", 0.5436, 0.0804, 0.3651], ["O", 0.9366, 0.0087, 0.4372], ["O", 0.5107, 0.8564, 0.6525], ["O", 0.9486, 0.9786, 0.25], ["O", 0.3472, 0.4254, 0.3894], ["O", 0.9298, 0.4437, 0.461], ["O", 0.9533, 0.7984, 0.3863], ["Mg", 0.5783, 0.4473, 0.5953], ["Si", 0.6217, 0.7171, 0.3385], ["O", 0.3707, 0.253, 0.4562], ["O", 0.6553, 0.6071, 0.5445], ["O", 0.9231, 0.6539, 0.3016], ["O", 0.2482, 0.6465, 0.5042], ["O", 0.5699, 0.7655, 0.3879], ["O", 0.5059, 0.5495, 0.7424], ["O", 0.2262, 0.7684, 0.6857], ["Si", 0.2443, 0.9227, 0.6917], ["Si", 0.3917, 0.4098, 0.4422], ["Si", 0.9447, 0.5863, 0.4845], ["Si", 0.2801, 0.9829, 0.7982], ["O", 0.469, 0.1962, 0.2549], ["Si", 0.0088, 0.9633, 0.3938], ["Si", 0.2048, 0.0966, 0.6222], ["O", 0.2946, 0.4269, 0.4823], ["O", 0.2297, 0.6626, 0.5991], ["O", 0.632, 0.9799, 0.8119], ["O", 0.6715, 0.0737, 0.5938], ["Si", 0.0491, 0.2825, 0.7655], ["O", 0.6807, 0.1573, 0.2361], ["O", 0.9457, 0.2592, 0.6164], ["O", 0.441, 0.119, 0.3961], ["O", 0.4319, 0.7163, 0.8376], ["Si", 0.1431, 0.6392, 0.6478], ["O", 0.6331, 0.2016, 0.3275], ["O", 0.1489, 0.9514, 0.6529], ["O", 0.9438, 0.1297, 0.5283], ["O", 0.3184, 0.0212, 0.4867], ["O", 0.036, 0.2466, 0.7072], ["O", 0.1381, 0.8211, 0.5574], ["O", 0.3533, 0.8895, 0.8092], ["O", 0.1395, 0.2248, 0.7963], ["O", 0.0018, 0.6439, 0.6328], ["O", 0.6791, 0.7962, 0.7017], ["Si", 0.0258, 0.2127, 0.5773], ["H", 0.9734, 0.674, 0.2061], ["H", 0.3716, 0.4007, 0.1946], ["H", 0.7655, 0.1597, 0.2471], ["H", 0.0597, 0.0493, 0.2441], ["H", 0.0744, 0.9015, 0.8393], ["H", 0.086, 0.4083, 0.8649], ["H", 0.408, 0.5225, 0.9348], ["H", 0.2334, 0.1291, 0.8746]]}, "definitions": "The barrier for holes is the channel's valence edge less the insulator's, and that for electrons is the insulator's conduction edge less the channel's. By our own rule, the glass's valence edge passes over one filled level for every 20 anions, which in oxides usually puts it 0.2 to 0.7 eV under the highest, and with nitrogen can put it further. Its conduction edge passes over up to as many empty levels that are spread over fewer than ten atoms.", "run_times": ["r²SCAN and HSE06 on the channel in our DFT code, 2 runs (3 to 12 atoms): 22 to 28 s each on 16 vCPUs (AMD EPYC, Intel Xeon).", "melt, quench and vibrations of the glass with PET-MAD, 6 runs (116 atoms): 1,085 to 1,237 s each on 4 vCPUs (Intel Xeon).", "r²SCAN relaxation of the glass in our DFT code, 6 runs (116 atoms): 180 to 485 s each on 16 vCPUs (AMD EPYC, Intel Xeon).", "levels of the glass in our DFT code, once with HSE06 and twice with dielectric-dependent PBE0, 6 runs (116 atoms): 208 to 313 s each on 16 vCPUs (AMD EPYC).", "melt and quench of the film with PET-MAD, 16 runs (140 atoms): 2,086 to 3,187 s each on 4 vCPUs (AMD EPYC).", "relaxation of the sheet on the film with PET-MAD and D3, 16 runs (176 atoms): 417 to 777 s each on 4 vCPUs (AMD EPYC).", "r²SCAN+rVV10 relaxation of the stack in our DFT code, 16 runs (176 atoms): 68 to 147 s each on 16 vCPUs (AMD EPYC, Intel Xeon)."]}